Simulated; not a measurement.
{"formula": "Ag2PbGeS4", "space_group": "Ama2", "property": "refractive index and optical absorption", "method": {"name": "r²SCAN by independent particles, moved to HSE06's gap, without excitons, local fields, phonons or spin–orbit coupling", "program": "dft", "known_error": "In our tests on 54 crystals with direct gaps over 1.2 eV, it missed the refractive index measured below the gap by 3% on average, while Abbe numbers were about a quarter too high, and absorption near the edge was often only half the measured."}, "notes": ["If p, d or f levels of Pb form a band edge, spin–orbit coupling mixes them, which can brighten a weak or forbidden transition, though not one that parity forbids, and can shrink the spread between polarisations.", "The onsets share the error of HSE06's gap. In our tests on 56 compounds of Tl, Pb or Bi, HSE06 without spin–orbit coupling missed the measured gap by 0.5 eV on average, and was usually too wide.", "Coordinates of k are in the reciprocal axes of the conventional cell.", "The remaining notes are on the crystal's structure and ground state.", "r²SCAN puts Cu's and Ag's filled d levels too high, so such a compound's gap is typically 0.6 to 1.1 eV too narrow, and can close.", "With spin–orbit coupling a gap in r²SCAN is usually too narrow, so it needn't be nearer the real one than the gap without."], "caution": "Some of these results are doubtful; see the notes after them.", "structure": {"cell": {"a": 10.184, "b": 10.399, "c": 6.887}, "sites": [["Ag", "8c", 0.099, 0.117, 0], ["Pb", "4a", 0, 0, 0.484], ["Ge", "4b", 0.25, 0.2986, 0.4461], ["S", "4b", 0.25, 0.1172, 0.6148], ["S", "4b", 0.25, 0.4599, 0.6574], ["S", "8c", 0.0692, 0.3025, 0.2628]], "relaxed_in": "r²SCAN", "starting_structure": "a calculated one from the Materials Project"}, "values": {"refractive_index_at_long_wavelengths": 2.71, "electronic_permittivity": 7.37, "refractive_index_at_589_nm": 2.99, "refractive_index_at_589_nm_by_polarisation": {"along a": 3.03, "along b": 2.95, "along c": 2.99}, "birefringence_at_long_wavelengths": 0.054, "birefringence_at_589_nm": 0.078, "abbe_number": null, "onset_of_direct_absorption_at_1_per_μm_eV": 2.43, "onset_above_band_gap_eV": 0.13, "onset_of_direct_absorption_at_10_per_μm_eV": 3.05, "direct_absorption_at_589_nm_per_μm": 0, "efficiency_of_an_ideal_solar_cell_0.5_μm_thick_by_direct_absorption_percent": 13.3}, "ground_state": {"method": "r²SCAN", "program": "dft", "energy_above_hull_meV_per_atom": 0, "magnetic_order": "none"}, "notes_on_the_results": {"notes": ["Every transition is moved up by 0.53 eV, which makes the least direct gap 2.33 eV, as in HSE06. The band gap in HSE06 is 2.31 eV, and without phonons nothing is absorbed between the two.", "The transition across r²SCAN's least direct gap, at the zone-boundary point k = (0.5, 1, 0), is weak: its Kane energy 2|p|²/m is 0.44 eV, as a mean over polarisations (0.27 along a, 0.00 along b and 1.0 along c). Several states lie at each end, and the Kane energy is summed over those at one end. The first transition at that point whose mean Kane energy is 1 eV or more lies 0.83 eV higher.", "Some polarisation reaches 1 per μm at 2.36 eV, and at 2.53 eV all of them do, a spread of 0.17 eV. By axis, it is first reached at 2.53 eV along a, 2.53 eV along b and 2.36 eV along c.", "Up to 9 eV, the mean ε₂, smoothed, has a peak of 10 at 4.3 eV.", "The mean index rises by 0.3341 from 656 to 486 nm, for an Abbe number of 6.0, which doesn't count, since the crystal absorbs at or near those wavelengths.", "Sunlight (AM1.5G) offers 8.9 mA/cm² above the band gap of 2.31 eV, of which a film 500 nm thick on a mirror, with no reflection at its front, absorbs 7.2. With only the radiative loss of a perfect absorber with that gap, a film's efficiency would be 13.3%.", "Spin–orbit coupling, which is left out, narrows the least direct gap by 0.41 eV, and may move the onsets by as much. The absorption at 589 nm could then be much stronger. A solar cell's efficiency could be far from this one."]}, "run_times": {"this_property": ["HSE06 single point with band energies (16 atoms, 32 k-points, bands at 3 k-points): 52 s on 16 vCPUs (AMD EPYC).", "r²SCAN single point with independent-particle optics, 2 runs (16 atoms, 48 k-points): 30 s (1 k-point for the optics, 28 empty bands) and 9.0 min (68 empty bands) on 4 vCPUs (AMD EPYC).", "Together these used 52 vCPU-minutes."]}}